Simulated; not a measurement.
{"formula": "Mo2N", "space_group": "I4_1/amd", "property": "relaxed structure and ground state", "method": {"name": "r²SCANh", "program": "dft", "in_general": "The crystal is relaxed with density functional theory in a plane-wave PAW code, using r²SCANh, a hybrid of r²SCAN with a tenth of exact exchange, with spin. DFT starts from a learned potential's guess (PET-MAD or PET-OMat) where that lies near the starting structure, and from the starting structure too where the guess goes far. A few collinear magnetic orders are tried wherever a moment survives, and the relaxation keeps the starting symmetry unless such an order lowers it. All this is at 0 K, for perfectly ordered crystals, without zero-point energy, spin–orbit coupling, a Hubbard U or long-range dispersion forces. Here r²SCAN relaxes each crystal first and searches its magnetic orders. r²SCANh then relaxes it again on a coarser k-mesh, and its energy is corrected to the usual mesh by the change that r²SCAN shows between the two. That leaves an error of about 2 meV per atom in an insulator, and up to 20 in a metal. Where both functionals give a crystal no moments and a gap of over 0.15 eV, and r²SCAN shows that the coarser mesh displaces its structure, that is corrected in the same way."}, "notes": ["r²SCANh began from r²SCAN's result, and ran on a coarser k-mesh. Its energy is corrected to the usual mesh by the change that r²SCAN shows between the two, which in a metal leaves it uncertain by 5 to 20 meV per atom."], "structure": {"origin_choice": 2, "cell": {"a": 4.24, "c": 7.903}, "sites": [["Mo", "8e", 0, 0.25, 0.1385], ["N", "4a", 0, 0.75, 0.125]], "relaxed_in": "r²SCANh", "starting_structure": "a measured one from the Crystallography Open Database", "before_relaxation": {"space_group": "I4_1/amd", "origin_choice": 2, "cell": {"a": 4.2, "c": 8}, "sites": [["Mo", "8e", 0, 0.25, 0.133], ["N", "4a", 0, 0.75, 0.125]]}}, "values": {"volume_Å3_per_atom": 11.84, "density_g_per_cm3": 9.63, "formation_energy_eV_per_atom": -0.291, "band_gap_eV": 0.0, "magnetic_order": "none"}, "measured": ["Measured at an unlisted temperature: a = 4.200 Å and c = 8.000 Å (Monatshefte für Chemie 101, 127, 1970; COD 1541975). The relaxed volume is 0.7% larger. In the measured cell, the relaxed fractional coordinates put every atom within 0.05 Å of its measured place."], "notes_on_the_results": {"notes": ["Relaxed Mo₂N: space group I4_1/amd, 6 atoms in the primitive cell, 11.84 Å³ per atom, 9.63 g/cm³", "Neighbours: Mo has 3 N (1 at 2.08 and 2 at 2.12 Å) and 12 Mo at 2.76 to 3.05 Å. N has 6 Mo (2 at 2.08 and 4 at 2.12 Å) [NMo₆ octahedron].", "Formation energy: −0.291 eV per atom, from bcc Mo (space group Im-3m) and N₂ molecules.", "Magnetism: no moments. No lower state with moments came from a search in r²SCAN, or from a start with high spins in r²SCANh.", "r²SCAN had relaxed the crystal to 11.96 Å³ per atom.", "Band gap (r²SCANh): none, so it is a metal."]}, "run_times": {"this_calculation": ["r²SCAN single point, 14 runs: from 3 s (6 atoms, 432 k-points, light settings) to 18 s (6 atoms, 432 k-points, spin-polarised, light settings) on 4 vCPUs, summing to 1.9 min.", "r²SCAN relaxation, 2 runs (6 atoms): 9 s (600 k-points, 5 steps) and 13 s (1,152 k-points, 4 steps) on 4 vCPUs (Intel Xeon).", "r²SCANh single point, 4 runs (6 atoms, 6×6×6 k-mesh): from 17 s to 2.4 min (spin-polarised) on 16 vCPUs, summing to 3.5 min.", "PBEsol+U single point, 3 runs (6 atoms, 32 k-points, spin-polarised): 1 to 4 s each on 4 vCPUs (AMD EPYC), summing to 7 s.", "PBEsol+U search for the lowest filling of the orbitals (6 atoms, 32 k-points, spin-polarised, light settings): 43 s on 4 vCPUs (AMD EPYC).", "r²SCANh relaxation (6 atoms, 6×6×6 k-mesh, 5 steps): 65 s on 16 vCPUs (AMD EPYC).", "Together these used 86 vCPU-minutes."]}}